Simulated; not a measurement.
{"formula": "Zr3Ti2Al4", "space_group": "C2/m", "property": "Bader charges", "method": {"name": "r²SCAN, with Bader's analysis of the density", "program": "our DFT code", "known_error": "In our tests on over 100 crystals, our DFT code's and VASP's mean charges of an element differed by 0.01 e in the median, and by about 0.3 e at most, in perchlorates, where our DFT code's match a calculation with all the electrons."}, "notes": ["Sites are numbered by element in the order of the structure's list, and are given only where an element's atoms differ by 0.05 e or more.", "A Bader charge is not an oxidation state: in a salt it's usually smaller, and in an alloy it also counts how the atoms share the space.", "Our own script averages the atoms' charges, and gives any maximum of the density on a bond between two like atoms of a non-metal or metalloid to those atoms.", "Electrons between the atoms, as in an electride, count as an atom's unless the density has a maximum there."], "caution": "The crystal's structure or ground state is in some doubt; see the notes after the results.", "values": {"mean_charges_e": {"Zr": 0.92, "Ti": 0.68, "Al": -1.03}, "charges_of_unlike_sites_e": {"Zr1": 0.97, "Zr2": 0.9, "Al1": -1.17, "Al2": -0.9}, "mean_basin_volumes_Å3": {"Zr": 17.5, "Ti": 14.3, "Al": 22.0}}, "structure": {"cell": {"a": 10.275, "b": 4.504, "c": 8.54, "beta": 121.24}, "sites": [["Zr", "2a", 0, 0, 0], ["Zr", "4i", 0.3406, 0, 0.3249], ["Ti", "4i", 0.3538, 0, 0.6837], ["Al", "4i", 0.0476, 0, 0.3818], ["Al", "4i", 0.2929, 0, 0.9553]], "relaxed_in": "r²SCAN", "starting_structure": "a calculated one from the Alexandria database"}, "ground_state": {"method": "r²SCAN", "program": "our DFT code", "energy_above_hull_meV_per_atom": 98, "magnetic_order": "antiferromagnetic"}, "notes_on_the_results": {"notes": ["The remaining notes are on the crystal's structure and ground state.", "Only some starts reach its moments, and DFT often gives such a metal moments that the real one lacks, so this one's may not be real."]}, "run_times": {"this_property": ["Our DFT code, r²SCAN single point with Bader charges (18 atoms, 324 k-points, spin-polarised): 2.0 min on 16 vCPUs (Intel Xeon)."]}}